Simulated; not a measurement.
{"formula": "YbZn2(PO4)2", "space_group": "P-1", "property": "relaxed structure and formation energy", "method": {"name": "r²SCAN", "program": "dft", "known_error": "On oxides and halides in our tests, it missed measured formation enthalpies by 0.07 eV per atom and volumes by 1% on average. Its competing phases and elements may have used any of our builds. Put on one zero, their energies agreed within 0.13 meV per atom in nine of ten, but about one magnetic run in fifty ended in another state."}, "notes": ["A learned potential took the relaxation's first steps, and DFT finished it. No distortion of lower symmetry was looked for, except any that an order of spins or orbitals brings, so the crystal may be unstable against one.", "The values with spin–orbit coupling rest on a further run, with no atom moved and the spins started along c. All the others leave it out.", "The hull is built from a list of measured and predicted phases of these elements, in the same method. Most of those were relaxed by a learned potential and then loosely by DFT, which in a few left the potential's cell as it was.", "A label such as Zn1 counts that element's sites, in the structure's order.", "The formation energy is relative to fcc Yb, hcp Zn, black P (measured enthalpies usually start from red P or else from white P, which lies higher) and O₂ molecules.", "Our list of phases has no other structure of this formula, so none was compared.", "r²SCAN binds trivalent Yb too weakly, by about 0.6 eV for each Yb atom beyond its usual error, and divalent YbCl₂ by 0.4, in our tests against measurement.", "r²SCAN can give a metal moments that are too large, or that the real one lacks, and can choose the wrong order."], "caution": "Some of these results are doubtful; see the notes after them.", "structure": {"cell": {"a": 4.958, "b": 8.414, "c": 9.045, "alpha": 113.79, "beta": 102.36, "gamma": 94.32}, "sites": [["Yb", "2i", 0.222, 0.2323, 0.0542], ["Zn", "2i", 0.1581, 0.4159, 0.7087], ["Zn", "2i", 0.3866, 0.1134, 0.4162], ["P", "2i", 0.1128, 0.7806, 0.6965], ["P", "2i", 0.3162, 0.7083, 0.1793], ["O", "2i", -0.0106, 0.6143, 0.7088], ["O", "2i", 0.006, 0.3298, 0.8504], ["O", "2i", 0.048, 0.9399, 0.8348], ["O", "2i", 0.054, 0.2227, 0.4736], ["O", "2i", 0.3761, 0.7558, 0.0437], ["O", "2i", 0.4278, 0.7865, 0.7058], ["O", "2i", 0.4402, 0.8682, 0.3549], ["O", "2i", 0.4397, 0.5499, 0.1928]], "relaxed_in": "r²SCAN", "before_relaxation": {"source": "a guess, made by putting other elements into another crystal's structure, and relaxing or resizing it with learned potentials", "space_group": "P-1", "cell": {"a": 4.994, "b": 8.458, "c": 9.013, "alpha": 113.56, "beta": 102.25, "gamma": 94.17}, "sites": [["Yb", "2i", 0.2203, 0.2323, 0.0494], ["Zn", "2i", 0.1569, 0.4124, 0.7058], ["Zn", "2i", 0.3894, 0.1116, 0.4136], ["P", "2i", 0.1119, 0.7828, 0.7032], ["P", "2i", 0.3174, 0.7079, 0.1807], ["O", "2i", 0.0015, 0.6198, 0.7221], ["O", "2i", 0.0018, 0.332, 0.8518], ["O", "2i", 0.0447, 0.9409, 0.838], ["O", "2i", 0.0619, 0.2273, 0.4683], ["O", "2i", 0.3835, 0.7603, 0.0484], ["O", "2i", 0.4233, 0.7913, 0.7097], ["O", "2i", 0.4326, 0.8659, 0.3568], ["O", "2i", 0.4424, 0.5509, 0.1933]]}}, "values": {"formation_energy_eV_per_atom": -2.455, "energy_above_hull_meV_per_atom": 33, "cohesive_energy_eV_per_atom": 5.11, "band_gap_eV": 0.0, "states_at_fermi_level_per_eV_per_atom": null, "unenhanced_sommerfeld_coefficient_mJ_per_K2_per_mol_of_atoms": null, "density_g_per_cm3": 4.94, "volume_Å3_per_atom": 12.76, "magnetic_order": "ferromagnetic", "kind_of_order_is_decided_in_this_method": false, "net_moment_μB_per_formula_unit": 0.16, "formation_energy_with_spin_orbit_eV_per_atom": -2.452, "band_gap_with_spin_orbit_eV": 0.0, "states_at_fermi_level_with_spin_orbit_per_eV_per_atom": null, "dimensions_of_bonding": 3, "is_polar": false, "nearest_neighbours_Å": {"P–O": 1.51, "Zn–O": 1.92, "Yb–O": 2.36}, "neighbours": {"Yb": "8 O (7 at 2.36 to 2.54 and 1 at 2.93 Å)", "Zn1": "4 O (1 at 1.92, 2 at 1.95 and 1 at 2.01 Å) [ZnO₄ tetrahedron, angles 101 to 120°]", "Zn2": "5 O (4 at 1.96 to 2.01 and 1 at 2.63 Å)", "P1 and P2": "4 O at 1.51 to 1.57 Å", "O1, O2, O6 and O8": "1 P at 1.54 to 1.55 Å, 1 Zn at 1.92 to 1.96 Å (P–O–Zn 118 to 130°) and 1 Yb at 2.39 to 2.54 Å", "O3": "1 P at 1.53 Å, 2 Yb at 2.40 and 2.52 Å and 1 Zn at 2.63 Å", "O4 and O7": "1 P at 1.56 to 1.57 Å and 2 Zn at 1.96 to 2.01 Å", "O5": "1 P at 1.51 Å and 2 Yb at 2.36 and 2.93 Å"}, "shortest_distances_of_other_pairs_Å": {"Zn–P": 2.82, "Zn–Zn": 3.02, "Yb–P": 3.1, "Yb–Zn": 3.67, "Yb–Yb": 3.97}, "lowest_mixture_of_other_formulas": [{"formula": "Zn3(PO4)2", "space_group": "C2/c", "share_of_atoms": 0.5, "formation_energy_eV_per_atom": -2.133, "structure_is_from": "the Materials Project"}, {"formula": "YbPO4", "space_group": "I4_1/amd", "share_of_atoms": 0.462, "formation_energy_eV_per_atom": -3.079, "structure_is_from": "the Materials Project"}, {"formula": "Zn", "share_of_atoms": 0.038}], "energy_above_that_mixture_meV_per_atom": 33}, "notes_on_the_results": {"notes": ["Through its 8 O, Yb shares edges with 1 Yb, 1 Zn and 2 P, and corners with 2 Yb, 4 Zn and 4 P. Through its 4 O, Zn1 shares corners with 3 Yb, 1 Zn (Zn–O–Zn 111°) and 4 P. Through its 5 O, Zn2 shares edges with 1 Yb, 1 Zn and 1 P, and corners with 1 Yb, 1 Zn (Zn–O–Zn 111°) and 3 P. Through its 4 O, P1 shares edges with 1 Yb and 1 Zn, and corners with 2 Yb and 3 Zn. Through its 4 O, P2 shares an edge with 1 Yb, and corners with 2 Yb and 4 Zn.", "The magnetic order is undecided, since the lowest states are too close to rank with confidence.", "It has no gap, as the valence and conduction bands overlap, by at least 0.35 eV. r²SCAN puts ytterbium's filled 4f states too high, which often closes a gap, and then makes its magnetic order unreliable. In that functional the crystal's electrons nearly fill whole bands, so the real one may well be a semiconductor.", "Spin–orbit coupling takes its largest spin moment from 0.17 to 0.11 μB.", "Its moment on Yb probably comes from its 4f states lying too high, since divalent Yb has none.", "No value is given for the states at the Fermi level or the Sommerfeld coefficient, since the states vary too steeply with energy there for an average to describe them."]}, "run_times": {"relaxation_and_ground_state": ["The learned potential PET-MAD, first guess at the structure, which DFT may not use (26 atoms): 19 s on 4 vCPUs (AMD EPYC).", "r²SCAN single point, 24 runs: from 9 s (26 atoms, 96 k-points, light settings) to 2.9 min (26 atoms, 324 k-points, spin-polarised) on 16 vCPUs, summing to 21 min.", "r²SCAN relaxation, 2 runs (26 atoms, 128 k-points): 47 s (5 steps) and 2.6 min (spin-polarised, 6 steps) on 16 vCPUs (Intel Xeon).", "r²SCAN single point with band energies (26 atoms, 324 k-points, bands at 375 k-points, spin-polarised): 2.0 min on 16 vCPUs (Intel Xeon).", "r²SCAN single point with density of states (26 atoms, 54 k-points, 432-point k-mesh for the density of states, spin-polarised): 57 s on 16 vCPUs (Intel Xeon).", "r²SCAN+SOC single point with density of states (26 atoms, 54 k-points, 432-point k-mesh for the density of states): 5.5 min on 16 vCPUs (Intel Xeon).", "Together these used 8.7 vCPU-hours."]}}